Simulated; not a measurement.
{"formula": "Sr2BiGaTe5", "space_group": "Cmc2_1", "property": "electric field gradients and quadrupole couplings", "method": {"name": "r²SCAN+rVV10", "program": "dft", "known_error": "In our tests on 74 crystals, 83 quadrupole couplings of various elements lay typically 10% from the measured ones, and within 25% four times in five, though small ones can be far off."}, "notes": ["The gradients are for atoms at rest. Vzz is the tensor's principal value of largest size. A coupling is the size of eQVzz/h, for the isotope's tabulated quadrupole moment Q (Stone, IAEA, INDC(NDS)-0833, 2021, and for Bi arXiv:2503.19488). A site's number counts its element's sites in the structure's order. The gradients are calculated with harder PAW data than usual, which can change the gradients at elements other than Bi by about a tenth.", "Spin–orbit coupling is left out, which can move the gradients at and beside Bi and Te. In our tests it moved some heavy elements' by next to nothing, and Bi's in Bi₂Se₃ by over half.", "The remaining notes are on the crystal's structure and ground state.", "The ground state's two gaps alone don't show whether spin–orbit coupling has inverted the bands.", "Without spin–orbit coupling, the gap in r²SCAN+rVV10 of a compound of Pb, Bi or Po can be far wider than the real one, as it is in PbTe and Bi₂Te₃.", "With spin–orbit coupling a gap in r²SCAN+rVV10 is usually too narrow, unless the bands are inverted, so it needn't be nearer the real one than the gap without."], "caution": "Some of these results are doubtful; see the notes after them.", "structure": {"cell": {"a": 4.391, "b": 19.922, "c": 13.756}, "sites": [["Sr", "4a", 0, 0.1132, 0], ["Sr", "4a", 0, 0.1246, 0.3605], ["Bi", "4a", 0, 0.2079, 0.656], ["Ga", "4a", 0, 0.4403, 0.253], ["Te", "4a", 0, 0.0409, 0.6427], ["Te", "4a", 0, 0.2849, 1.0008], ["Te", "4a", 0, 0.3149, 0.3212], ["Te", "4a", 0, 0.3567, 0.6786], ["Te", "4a", 0, 0.4957, 0.9163]], "relaxed_in": "r²SCAN+rVV10", "starting_structure": "a calculated one from the Alexandria database"}, "values": {"sites": {"Sr1": {"Vzz_1e21_V_per_m2": 1.97, "asymmetry": 0.98, "isotope": "87Sr", "quadrupole_coupling_size_MHz": 14.5, "highest_NQR_line_MHz": 2.23}, "Sr2": {"Vzz_1e21_V_per_m2": -2.94, "asymmetry": 0.76, "isotope": "87Sr", "quadrupole_coupling_size_MHz": 21.7, "highest_NQR_line_MHz": 3.44}, "Bi": {"Vzz_1e21_V_per_m2": -10.3, "asymmetry": 0.45, "Vzz_axis": "along b (towards a neighbouring Te)", "isotope": "209Bi", "quadrupole_coupling_size_MHz": 105, "highest_NQR_line_MHz": 17.3}, "Ga": {"Vzz_1e21_V_per_m2": -3.26, "asymmetry": 0.4, "isotope": "69Ga", "quadrupole_coupling_size_MHz": 13.5, "highest_NQR_line_MHz": 6.91}, "Te1": {"Vzz_1e21_V_per_m2": 30.2, "asymmetry": 0.82}, "Te2": {"Vzz_1e21_V_per_m2": -31.2, "asymmetry": 0.08}, "Te3": {"Vzz_1e21_V_per_m2": 15.7, "asymmetry": 0.15}, "Te4": {"Vzz_1e21_V_per_m2": 35.4, "asymmetry": 0.28}, "Te5": {"Vzz_1e21_V_per_m2": 35.7, "asymmetry": 0.1}}}, "ground_state": {"method": "r²SCAN+rVV10", "program": "dft", "energy_above_hull_meV_per_atom": 14, "magnetic_order": "none"}, "notes_on_the_results": {"notes": ["By Löwdin's projections, Bi's p orbital along the axis of Vzz holds 0.85 electrons, and the two across it 0.83 each on average. These counts move charge from anions to cations, so they compare only between sites with like neighbours, and to about 0.03 electron. In our tests an imbalance of under 0.2 electron followed the gradient poorly.", "Where the asymmetry is near 1, Vzz's sign and axis say little."]}, "run_times": {"this_property": ["r²SCAN+rVV10 single point with electric field gradients (18 atoms, 80 k-points, 800 eV cutoff): 1.7 min on 16 vCPUs (AMD EPYC).", "r²SCAN+rVV10 single point (18 atoms, 80 k-points): 37 s on 16 vCPUs (AMD EPYC).", "Together these used 37 vCPU-minutes."]}}